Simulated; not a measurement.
{"formula": "Ba3Au2In4", "space_group": "C2/m", "property": "electric field gradients and quadrupole couplings", "method": {"name": "r²SCAN", "program": "dft", "known_error": "These runs use's own PAW data, which differ from the ground state's."}, "notes": ["The gradients are for atoms at rest. Vzz is the tensor's principal value of largest size. A coupling is the size of eQVzz/h, for the isotope's tabulated quadrupole moment Q (Stone, IAEA, INDC(NDS)-0833, 2021). A site's number counts its element's sites in the structure's order.", "Spin–orbit coupling is left out, which can move the gradients at and beside Au and In. In our tests it moved some heavy elements' by next to nothing, and Bi's in Bi₂Se₃ by over half."], "caution": "Some of these results are doubtful; see the notes after them.", "values": {"sites": {"Ba1": {"Vzz_1e21_V_per_m2": -4.22, "asymmetry": 0.75, "isotope": "137Ba", "quadrupole_coupling_size_MHz": 24.1, "highest_NQR_line_MHz": 13.1}, "Ba2": {"Vzz_1e21_V_per_m2": 4.91, "asymmetry": 0.23, "isotope": "137Ba", "quadrupole_coupling_size_MHz": 28.0, "highest_NQR_line_MHz": 14.1}, "Au": {"Vzz_1e21_V_per_m2": 38.6, "asymmetry": 0.13, "Vzz_axis": "at 89° to its shortest bond (to In)", "isotope": "197Au", "quadrupole_coupling_size_MHz": 511, "highest_NQR_line_MHz": 256}, "In1": {"Vzz_1e21_V_per_m2": -2.98, "asymmetry": 0.79, "isotope": "115In", "quadrupole_coupling_size_MHz": 55.7, "highest_NQR_line_MHz": 8.79}, "In2": {"Vzz_1e21_V_per_m2": 7.94, "asymmetry": 0.51, "isotope": "115In", "quadrupole_coupling_size_MHz": 148, "highest_NQR_line_MHz": 24.2}}}, "structure": {"cell": {"a": 12.435, "b": 4.909, "c": 9.842, "beta": 111.12}, "sites": [["Ba", "2a", 0, 0, 0], ["Ba", "4i", 0.3137, 0, 0.3625], ["Au", "4i", 0.4017, 0, 0.7329], ["In", "4i", 0.0122, 0, 0.3509], ["In", "4i", 0.2525, 0, 0.9129]], "relaxed_in": "r²SCAN", "starting_structure": "a calculated one from the Alexandria database"}, "ground_state": {"method": "r²SCAN", "program": "dft", "energy_above_hull_meV_per_atom": 36, "magnetic_order": "none"}, "notes_on_the_results": {"notes": ["By Löwdin's projections in the DFT code, Au's d orbitals hold 9.68 electrons, and dxy + dx²−y² − (dxz + dyz)/2 − dz² is −0.04, with z along the axis of Vzz. These counts move charge from anions to cations, so they compare only between sites with like neighbours, and to about 0.03 electron. A positive imbalance makes Vzz more positive, but uneven p orbitals, which aren't counted, often outweigh it.", "The gradient at Au is less sure than the known error says. Those of linear gold(I) were 11 to 38% too small, and those of square-planar gold(III) up to 1.9 mm/s off, most of all where the measured one is near zero.", "At Ba1, Ba2, In1 and In2, a coarser mesh of k-points may change the gradient by up to a quarter, or by 0.04 × 10²¹ V/m² where it is small."]}, "run_times": {"this_property": ["r²SCAN single point with electric field gradients (9 atoms, 1,512 k-points): 37 s on 16 vCPUs (Intel Xeon).", "r²SCAN single point with electric field gradients on a coarser k-mesh as a check (9 atoms, 768 k-points): 89 s on 4 vCPUs (Intel Xeon).", "r²SCAN single point (9 atoms, 375 k-points): 19 s on 16 vCPUs (AMD EPYC).", "Together these used 21 vCPU-minutes."]}}